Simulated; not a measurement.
{"formula": "Sr2Pb2YCu3O8", "space_group": "Pmna", "property": "magnetic ground state among collinear orders", "method": {"name": "r²SCAN+U (U = 3 eV on Cu)", "program": "dft", "known_error": "It can choose the wrong order, or give one to a crystal that really has none, and on three antiferromagnets of divalent Cu in our tests, r²SCAN with a U made the strongest coupling 1.3 to 1.9 times the measured one. Its competing phases and elements may have used any of our builds. Put on one zero, their energies agreed within 0.13 meV per atom in nine of ten, but about one magnetic run in fifty ended in another state."}, "notes": ["The moments are spins alone, and a site's is that within a sphere whose radius is about 0.4 of its atom's shortest bond.", "A label such as Cu2 counts that element's sites, in the structure's order.", "The values with spin–orbit coupling rest on a further run, with no atom moved and the spins started along c. All the others leave it out.", "In our tests on ten oxides and oxychlorides of divalent Cu, the gap in r²SCAN with a U missed measured ones by 0.4 eV on average, and was from 1.0 too narrow to 0.4 too wide.", "Where Cu is beyond divalent, the gap and the moments can be false: r²SCAN with a U gave both to LaCuO₃, whose films are paramagnetic metals (Wang et al., arXiv:2504.07369, 2025)."], "caution": "Some of these results are doubtful; see the notes after them.", "values": {"magnetic_order": "antiferromagnetic", "kind_of_order_is_decided_in_this_method": true, "net_moment_μB_per_formula_unit": 0.0, "site_moments_μB": {"Cu2": [0.6, -0.6]}, "with_spin_orbit": {"sizes_of_spin_moments_μB": {"Cu": {"from": 0.0, "to": 0.59}}}, "without_it_on_the_same_k_points": {"sizes_of_spin_moments_μB": {"Cu": {"from": 0.0, "to": 0.59}}}, "list_of_orders": [{"order": "the ground state's order (spins opposed in all of the Cu2–Cu2 pairs at 3.32 Å, all at 3.82 Å and none at 5.36 Å)", "energy_meV_per_magnetic_atom": -176}, {"order": "spins opposed in none of the Cu2–Cu2 pairs at 3.32 Å, all at 3.82 Å and none at 5.36 Å", "energy_meV_per_magnetic_atom": -171}, {"order": "spins opposed in all of the Cu2–Cu2 pairs at 3.32 Å, half at 3.82 Å and none at 5.36 Å", "energy_meV_per_magnetic_atom": -110}, {"order": "spins opposed in none of the Cu2–Cu2 pairs at 3.32 Å, half at 3.82 Å and all at 5.36 Å", "energy_meV_per_magnetic_atom": -108}, {"order": "parallel spins (0.4 μB on Cu)", "energy_meV_per_magnetic_atom": 0}]}, "structure": {"cell": {"a": 5.365, "b": 15.778, "c": 5.439}, "sites": [["Sr", "4h", 0, 0.2194, 0.0003], ["Pb", "4h", 0, 0.3867, 0.4903], ["Y", "2a", 0, 0, 0], ["Cu", "2d", 0, 0.5, 0], ["Cu", "4h", 0, 0.105, 0.5004], ["O", "4g", 0.25, 0.0925, 0.25], ["O", "4g", 0.25, 0.9092, 0.25], ["O", "4h", 0, 0.2502, 0.5087], ["O", "4h", 0, 0.3836, 0.067]], "relaxed_in": "r²SCAN+U (U = 3 eV on Cu)", "starting_structure": "a calculated one from the Materials Project"}, "ground_state": {"method": "r²SCAN+U", "program": "dft", "energy_above_hull_meV_per_atom": 8}, "notes_on_the_results": {"notes": ["By their coarse meshes of k-points, the list's energies can be several meV off.", "Spins are opposed in all of the Cu2–Cu2 pairs at 3.31 Å and in all at 3.82 Å. The spins form alternating (120) layers, 2.2 Å apart. The pairs that O bridges at over 140° are Cu–O–Cu at 3.82 Å (167 to 168°), all opposed.", "This is the lowest state found from 13 collinear starts. The list's distances and energies, per magnetic atom, are from rougher runs with fewer k-points, on the structure relaxed from parallel spins. With the two compared states relaxed and with the full k-points, this state lies 177 meV per magnetic atom below parallel spins. The list leaves out further states, from −90 up. In the list, the state at 0 is a metal. The atoms that count as magnetic here are 2/3 of the Cu.", "The electrons with a U may settle in several states, and this is the lowest that a search found in this cell."]}}